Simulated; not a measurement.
{"formula": "LaAg2TeO6", "space_group": "P2_1/c", "property": "Bader charges", "method": {"name": "r²SCAN, with Bader's analysis of the density", "program": "our DFT code", "known_error": "In our tests on over 100 crystals, our DFT code's and VASP's mean charges of an element differed by 0.01 e in the median, and by about 0.3 e at most, in perchlorates, where our DFT code's match a calculation with all the electrons."}, "notes": ["Sites are numbered by element in the order of the structure's list, and are given only where an element's atoms differ by 0.05 e or more.", "A Bader charge is not an oxidation state: in a salt it's usually smaller, and in an alloy it also counts how the atoms share the space.", "Our own script averages the atoms' charges, and gives any maximum of the density on a bond between two like atoms of a non-metal or metalloid to those atoms.", "Electrons between the atoms, as in an electride, count as an atom's unless the density has a maximum there.", "The values leave out spin–orbit coupling.", "The remaining notes are on the crystal's structure and ground state.", "Without a U, r²SCAN can turn an insulating oxide or halide with moments into a metal.", "r²SCAN can give a metal moments that are too large, or that the real one lacks, and can choose the wrong order."], "caution": "The crystal's structure or ground state is in some doubt; see the notes after the results.", "structure": {"cell": {"a": 5.606, "b": 5.925, "c": 9.893, "beta": 123.61}, "sites": [["Ag", "4e", 0.2481, 0.0548, 0.7349], ["La", "2a", 0, 0, 0], ["Te", "2d", 0.5, 0, 0.5], ["O", "4e", 0.1561, 0.0839, 0.2875], ["O", "4e", 0.2785, 0.6833, 0.0486], ["O", "4e", 0.4245, 0.2459, 0.094]], "relaxed_in": "r²SCAN", "starting_structure": "a calculated one from the Alexandria database"}, "values": {"mean_charges_e": {"Ag": 0.81, "La": 2.22, "Te": 3.41, "O": -1.21}, "charges_of_unlike_sites_e": {"O1": -1.18, "O2": -1.23, "O3": -1.22}, "mean_basin_volumes_Å3": {"Ag": 16.6, "La": 18.4, "Te": 8.5, "O": 12.8}}, "ground_state": {"method": "r²SCAN", "program": "our DFT code", "energy_above_hull_meV_per_atom": 72, "magnetic_order": "ferromagnetic", "kind_of_order_is_decided_in_this_method": false}, "notes_on_the_results": {"notes": ["The remaining notes are on the crystal's structure and ground state.", "The magnetic order is undecided, since the lowest states are too close to rank with confidence."]}, "run_times": {"this_property": ["Our DFT code, r²SCAN single point with Bader charges (20 atoms, 336 k-points, spin-polarised): 74 s on 16 vCPUs (AMD EPYC)."]}}